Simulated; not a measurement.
{"material": "amorphous Nb₆₀Ti₁₉Hf₁₃Zr₈ oxide", "nominal_atomic_percent": {"Hf": 3.94, "Nb": 18.18, "O": 69.7, "Ti": 5.76, "Zr": 2.42}, "how_its_cells_were_made": "The learned potential PET-MAD-S 1.6 cooled 6 melts of about 99 atoms (starting temperature 3400 to 3800 K) at 75 to 84 K/ps, with its pressure corrected to DFT's, to 45% of their starting temperature, and then to 300 K in a few ps. VASP, in r²SCAN+rVV10 without spin, then relaxed each glass's atoms and volume at 0 K. Springs kept the hot anions from pairing. So fast a quench leaves more disorder than a real glass has, and the composition may really crystallise or unmix.", "cell": "Number 4 of 6. One cell's values scatter about the glass's.", "atoms_in_the_cell": {"Hf": 4, "Nb": 18, "O": 69, "Ti": 6, "Zr": 2}, "structure": {"method": "A learned potential's quench, last relaxed in r²SCAN+rVV10 by our DFT code.", "cubic_cell_side_angstrom": 10.935, "positions_angstrom": {"Hf": [[6.59, 2.11, 7.99], [8.15, 10.03, 2.25], [8.39, 5.23, 4.27], [3.36, 3.36, 9.66]], "Nb": [[0.84, 9.58, 7.86], [9.35, 2.22, 3.83], [0.89, 4.93, 2.8], [5.8, 7.45, 3.34], [0.02, 4.85, 10.07], [6.31, 8.08, 8.33], [4.84, 4.73, 7.0], [3.98, 0.01, 5.67], [1.37, 1.15, 2.19], [10.88, 9.37, 4.54], [7.97, 5.06, 7.62], [2.39, 3.31, 5.14], [2.15, 8.7, 0.34], [10.07, 1.24, 10.16], [3.87, 6.0, 1.07], [10.51, 3.22, 6.98], [7.18, 10.84, 10.22], [4.03, 10.82, 8.89]], "O": [[3.77, 10.07, 10.76], [2.03, 8.79, 9.25], [10.4, 2.07, 2.37], [5.74, 10.85, 4.95], [3.11, 1.65, 1.47], [8.93, 4.03, 6.18], [3.49, 0.12, 3.65], [6.1, 6.05, 7.67], [10.41, 2.09, 5.4], [10.39, 1.98, 8.23], [9.92, 4.69, 8.32], [6.44, 5.97, 4.18], [9.13, 9.68, 5.5], [7.63, 1.08, 6.55], [4.49, 8.11, 8.12], [0.19, 10.79, 9.07], [5.04, 0.62, 7.31], [2.84, 7.71, 1.8], [1.38, 3.73, 6.7], [8.34, 6.93, 8.3], [0.39, 6.67, 2.61], [8.07, 9.23, 9.42], [7.47, 3.78, 8.86], [3.23, 7.01, 10.49], [1.84, 5.4, 4.67], [10.28, 4.34, 3.83], [0.47, 4.55, 1.04], [1.7, 2.9, 3.41], [5.81, 9.8, 9.21], [2.8, 1.59, 5.66], [9.87, 2.97, 10.52], [6.52, 3.85, 6.56], [4.79, 9.21, 2.49], [0.62, 0.03, 3.53], [4.03, 7.31, 4.0], [1.01, 6.18, 9.35], [8.24, 6.36, 5.95], [3.45, 5.01, 8.46], [8.32, 8.42, 0.95], [7.12, 8.84, 3.53], [1.69, 7.71, 6.84], [2.87, 10.43, 7.45], [5.74, 1.19, 9.74], [7.9, 3.36, 3.65], [8.74, 6.43, 2.74], [4.77, 3.11, 8.15], [2.83, 5.12, 2.28], [3.12, 1.37, 9.43], [3.55, 9.19, 5.34], [8.33, 0.52, 3.77], [2.3, 10.13, 1.8], [1.55, 8.35, 4.12], [8.17, 1.11, 9.17], [6.56, 7.19, 10.07], [3.74, 6.29, 6.44], [0.4, 8.43, 0.55], [4.11, 3.95, 5.35], [0.63, 0.93, 0.5], [10.26, 8.53, 7.82], [5.56, 6.61, 1.66], [8.88, 0.17, 0.46], [9.62, 6.35, 0.01], [4.25, 4.41, 0.12], [6.45, 10.81, 1.14], [10.34, 7.62, 5.26], [7.14, 8.9, 6.75], [0.67, 10.25, 6.08], [9.86, 9.09, 2.82], [1.41, 3.63, 9.69]], "Ti": [[9.04, 7.99, 6.51], [3.16, 9.12, 3.38], [9.85, 7.4, 1.73], [7.45, 10.6, 5.54], [8.32, 7.56, 10.23], [2.5, 7.01, 5.29]], "Zr": [[4.35, 0.06, 1.56], [2.78, 6.95, 8.37]]}}, "density": {"method": "The volume that VASP's r²SCAN+rVV10 gave after the learned potential's quench.", "known_error": "It was 4% from the measured density (root mean square) in 45 oxide glasses and dense films.", "g_per_cm3": 5.03}, "thermal_conductivity": {"method": "Calculated by the harmonic theory of Allen and Feldman, in r²SCAN+rVV10 without spin, by our plane-wave PAW DFT code. That relaxed the cell's atoms again at its volume, to 0.003 eV/Å, and found its force constants by perturbation theory, at 500 eV and Γ. They were interpolated to 4×4×4 wavevectors, with the long-ranged forces of the Born charges. A mode's diffusivity sums its couplings to the others by the heat flux, and we gave that sum's delta function a Gaussian's standard deviation of 1.2 meV, which is four spacings of the lower half of the modes. The modes have Bose–Einstein statistics, and the structure is frozen at every temperature. Anharmonicity, the long free paths of sound waves, any electrons' heat and a film's interfaces are left out.", "known_error": "It usually reads low, and it failed its check on films. For about 55 bulk oxide glasses at room temperature, it gave a median 0.8 of the measured value, and 0.65 to 1.1 for eight in ten. About a quarter of those were measured as diffusivities, which we multiplied by our own heat capacities. For 19 oxide and nitride films the median was 0.8 too, but that range was 0.5 to 1.6, and it predicted the changes between one laboratory's films no better than assuming none. In–Zn and In–Ga–Zn oxides read 0.45 to 0.75, and no oxide of Hf or Zr could be checked. Other temperatures are nearly unchecked, and the cold values can be much lower still, as Si₃N₄'s was at 100 K.", "at_300_k_w_per_m_k": 0.87, "along_x_y_and_z_at_300_k_w_per_m_k": [0.868, 0.787, 0.955], "by_temperature_w_per_m_k": {"100 K": 0.423, "150 K": 0.594, "200 K": 0.717, "250 K": 0.806, "300 K": 0.87, "400 K": 0.952, "500 K": 1.0, "600 K": 1.03}}, "dielectric_response": {"method": "Perturbation theory in r²SCAN+rVV10 by our DFT code, on a shifted 2×2×2 mesh, with the ions' part from the harmonic modes at Γ. One soft mode can dominate that part in a cell.", "known_error": "These weren't themselves checked against measurements. In 356 oxide cells both constants were a median 2% above those of a method in VASP, whose static constant erred by about 25% against measured oxides. That one was 1.6 to 1.8 times too high for five of nine films with much La or Zr, and only 0.4 to 0.6 of the four highest measured constants, those of Nb₂O₅, SrTa₂O₆, LaLuO₃ and a bismuth borate.", "electronic_dielectric_constant": 4.81, "static_dielectric_constant": 23.3, "mean_born_charges_e": {"Hf": 5.59, "Nb": 6.19, "O": -2.53, "Ti": 5.07, "Zr": 5.24}}, "run_times": ["r²SCAN+rVV10 relaxation, perturbation theory with a field and Allen–Feldman sums in our DFT code (99 atoms): 621 s on 16 vCPUs (AMD EPYC)."]}